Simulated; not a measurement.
{"formula": "C7H8O9PbS", "space_group": "P-1", "property": "Bader charges", "method": {"name": "r²SCAN+rVV10, with Bader's analysis of the density", "program": "our DFT code", "known_error": "In our tests on over 100 crystals, our DFT code's and VASP's mean charges of an element differed by 0.01 e in the median, and by about 0.3 e at most, in perchlorates, where our DFT code's match a calculation with all the electrons."}, "notes": ["Sites are numbered by element in the order of the structure's list, and are given only where an element's atoms differ by 0.05 e or more.", "A Bader charge is not an oxidation state: in a salt it's usually smaller, and in an alloy it also counts how the atoms share the space.", "Our own script averages the atoms' charges, and gives any maximum of the density on a bond between two like atoms of a non-metal or metalloid to those atoms.", "The values leave out spin–orbit coupling.", "The remaining notes are on the crystal's structure and ground state.", "The gap in r²SCAN+rVV10 is typically 20 to 30% too narrow, by our tests."], "values": {"mean_charges_e": {"Pb": 1.56, "H": 0.5, "C": 0.39, "O": -1.3, "S": 3.36}, "charges_of_unlike_sites_e": {"H1": 0.65, "H2": 0.1, "H3": 0.63, "H4": 0.61, "H5": 0.1, "H6": 0.63, "H7": 0.65, "H8": 0.65, "C1": 1.65, "C2": 0.02, "C3": 0.0, "C4": 0.59, "C5": -0.18, "C6": 0.03, "C7": 0.6, "O1": -1.27, "O2": -1.25, "O3": -1.4, "O4": -1.23, "O5": -1.24, "O6": -1.4, "O7": -1.26, "O8": -1.22, "O9": -1.4}, "mean_basin_volumes_Å3": {"Pb": 21.9, "H": 2.7, "C": 8.7, "O": 16.1, "S": 5.2}}, "structure": {"cell": {"a": 7.459, "b": 7.522, "c": 9.477, "alpha": 78.98, "beta": 78.69, "gamma": 93.51}, "sites": [["Pb", "2i", 0.216, 0.015, 0.1383], ["H", "2i", 0.0635, 0.8609, 0.4892], ["H", "2i", 0.1311, 0.4153, 0.851], ["H", "2i", 0.1415, 0.6825, 0.9676], ["H", "2i", 0.2156, 0.5389, 0.0737], ["H", "2i", 0.3225, 0.5601, 0.3077], ["H", "2i", 0.4414, 0.2771, 0.2386], ["H", "2i", 0.4274, 0.1436, 0.4963], ["H", "2i", 0.5465, 0.3002, 0.0744], ["C", "2i", 0.0129, 0.7275, 0.7302], ["C", "2i", 0.1264, 0.6072, 0.6544], ["C", "2i", 0.1744, 0.4477, 0.7322], ["C", "2i", 0.1823, 0.6465, 0.4989], ["C", "2i", 0.272, 0.3275, 0.6611], ["C", "2i", 0.2797, 0.5277, 0.4265], ["C", "2i", 0.3242, 0.3678, 0.5061], ["O", "2i", 0.0353, 0.3046, 0.1306], ["O", "2i", 0.0404, 0.1362, 0.3479], ["O", "2i", 0.1391, 0.0533, 0.8721], ["O", "2i", 0.1411, 0.7988, 0.4181], ["O", "2i", 0.2345, 0.6679, 0.0284], ["O", "2i", 0.3719, 0.0049, 0.664], ["O", "2i", 0.4224, 0.2859, 0.1385], ["O", "2i", 0.4192, 0.2594, 0.4295], ["O", "2i", 0.4546, 0.1581, 0.851], ["S", "2i", 0.3148, 0.1226, 0.7673]], "relaxed_in": "r²SCAN+rVV10", "starting_structure": "a measured one from the Crystallography Open Database"}, "ground_state": {"method": "r²SCAN+rVV10", "program": "our DFT code", "energy_above_hull_meV_per_atom": 122, "magnetic_order": "none"}, "notes_on_the_results": {"notes": ["The remaining notes are on the crystal's structure and ground state.", "Its volume ends 5% smaller than in the measured structure from which it began. The calculation leaves out thermal and zero-point expansion."]}, "run_times": {"this_property": ["Our DFT code, r²SCAN+rVV10 single point with Bader charges (52 atoms, 80 k-points): 33 s on 16 vCPUs (AMD EPYC)."]}}